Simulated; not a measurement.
{"material": "amorphous Nb₀.₇Si₀.₃O₂.₃₅ on SiGe", "family": "amorphous insulators on silicon, germanium and other cubic channels", "design": {"channel": "SiGe", "host": "Nb", "guest": "Si", "share": 0.3, "nitrogen": 0}, "what": "one periodic stack of amorphous Nb₀.₇Si₀.₃O₂.₃₅ and SiGe(001), with two interfaces", "formula": "Nb26Ge44O103Si55", "method": "A stack is periodic, with two abrupt interfaces on SiGe(001), and has no native oxide, interlayer, hydrogen or fixed charge. The insulator has just enough extra anions to take the electrons of the faces' cut bonds. The channel is an unstrained, ordered cell of eight atoms, and not a random alloy. The insulator was melted and quenched between the faces by the learned potential PET-MAD, with every mass set to 25 u, under restraints that keep the channel whole, its back bonds free of anions, the anions apart and the film unpolarised. Then r²SCAN relaxed it for up to about eight steps at one k-point, with the channel's inner planes held, and lined up the two sides by the potentials at their atoms. The insulator's edges are medians over 6 cells of the glass alone, which PET-MAD quenched and r²SCAN relaxed. They are from PBE0 with 1/ε∞ of exact exchange, in one snapshot of PET-MAD's zero-point and 300 K vibrations. The channel's edges are HSE06's at r²SCAN's lattice, with the valence edge raised as spin–orbit coupling raises r²SCAN's. The code is our DFT code, but for the channel's lattice and spin–orbit shift and the glass's ε∞, which are VASP's.", "check_against_measurements": {"summary": "This method failed its check, against internal photoemission from one group on 12 channels and photoemission from seven groups on silicon. Between channels, a change in the insulator's conduction edge over the channel's valence edge was 0.68 eV off (root mean square), where 0.5 was allowed and predicting no change gives 0.70. A change of insulator was 0.69 eV off for electrons, against 0.64, and 0.87 for holes, against 0.92. Without silica, both were about twice as far off as predicting no change. Against internal photoemission, the conduction edges of insulators other than silica lay 0.5 eV too low on silicon, on average, and 0.5 eV too high on germanium. Barriers for holes were 0.7 eV too high on average, and Al₂O₃'s and HfO₂'s on silicon 0.9 to 2.3 eV too high. Nine of the alloy channels weren't compared, SiGe among them. The channel's gap, which the barrier for electrons subtracts, is unchecked, as are the density, the permittivity and the bonds.", "properties": {}}, "caveats": ["The potential feels no long-range field, and it sets where the ions near the interface end up, and so the interface's dipole. Melting eight pairs again in r²SCAN moved their mean barriers by up to 0.7 eV, and the standard errors leave that out.", "A stack has a gap if r²SCAN gives it over 0.3 eV at its one k-point. The others are averaged in, and the mean is unsound if they are the majority.", "By our own rule, a cell is partly crystallised if its cations' strongest Bragg peak is over half a perfect crystal's. Glassy ones have 0.15 to 0.4 of it, and some lie between.", "The hybrid's gaps of these glasses can miss those of real films by about 2 eV either way. Silica's is 9.9 eV against a measured 8.9 (Afanas'ev and Stesmans, 2000)."], "this_stack": {"electron_barrier_ev": 0.717, "hole_barrier_ev": 4.118, "r2scan_gap_at_one_k_point_ev": 0.635}, "mean_of_all_stacks": {"electron_barrier_ev": 0.455, "hole_barrier_ev": 4.378, "percent_with_a_gap": 60.0}, "partly_crystallised": false, "strongest_bragg_peak_of_the_cations": 0.245, "mean_atom_of_the_channel_faces": {"bonds_to_insulator_anions": 2.062, "bonds_to_insulator_cations": 0.0, "bonds_along_the_face": 0.0, "share_with_under_four_bonds": 0.062}, "largest_force_left_ev_angstrom": 0.121, "quench_ps": 13.8, "structure_from_learned_potential": {"lattice_angstrom": [[11.106, 0.0, 0.0], [0.0, 11.106, 0.0], [0.0, 0.0, 34.08]], "sites_fractional": [["Si", 0.0343, 0.0165, 0.4066], ["Ge", 0.2285, 0.2361, 0.3984], ["Si", 0.9554, 0.5297, 0.4353], ["Ge", 0.2979, 0.7943, 0.4132], ["Si", 0.505, 0.9908, 0.3988], ["Ge", 0.697, 0.2024, 0.4103], ["Si", 0.5558, 0.517, 0.415], ["Ge", 0.7499, 0.7526, 0.4063], ["Si", 0.113, 0.3745, 0.3606], ["Ge", 0.3822, 0.1255, 0.3633], ["Si", 0.1372, 0.8762, 0.3678], ["Ge", 0.39, 0.6179, 0.3761], ["Si", 0.6211, 0.3687, 0.3686], ["Ge", 0.8746, 0.118, 0.3715], ["Si", 0.6264, 0.8679, 0.3608], ["Ge", 0.899, 0.6151, 0.3716], ["Si", 0.9915, 0.2446, 0.3258], ["Ge", 0.2492, 0.002, 0.3245], ["Si", 0.0107, 0.7489, 0.3286], ["Ge", 0.2505, 0.5071, 0.3288], ["Si", 0.5034, 0.2541, 0.325], ["Ge", 0.7503, 0.0022, 0.3255], ["Si", 0.4973, 0.7404, 0.3263], ["Ge", 0.7533, 0.4977, 0.329], ["Si", 0.1223, 0.125, 0.2852], ["Ge", 0.3778, 0.375, 0.2852], ["Si", 0.1223, 0.625, 0.2852], ["Ge", 0.3778, 0.875, 0.2852], ["Si", 0.6223, 0.125, 0.2852], ["Ge", 0.8778, 0.375, 0.2852], ["Si", 0.6223, 0.625, 0.2852], ["Ge", 0.8778, 0.875, 0.2852], ["Si", 0.0027, 0.0, 0.2444], ["Ge", 0.2472, 0.25, 0.2444], ["Si", 0.0027, 0.5, 0.2444], ["Ge", 0.2472, 0.75, 0.2444], ["Si", 0.5027, 0.0, 0.2444], ["Ge", 0.7472, 0.25, 0.2444], ["Si", 0.5027, 0.5, 0.2444], ["Ge", 0.7472, 0.75, 0.2444], ["Si", 0.1223, 0.375, 0.2037], ["Ge", 0.3778, 0.125, 0.2037], ["Si", 0.1223, 0.875, 0.2037], ["Ge", 0.3778, 0.625, 0.2037], ["Si", 0.6223, 0.375, 0.2037], ["Ge", 0.8778, 0.125, 0.2037], ["Si", 0.6223, 0.875, 0.2037], ["Ge", 0.8778, 0.625, 0.2037], ["Si", 0.0027, 0.25, 0.1629], ["Ge", 0.2472, 0.0, 0.1629], ["Si", 0.0027, 0.75, 0.1629], ["Ge", 0.2472, 0.5, 0.1629], ["Si", 0.5027, 0.25, 0.1629], ["Ge", 0.7472, 0.0, 0.1629], ["Si", 0.5027, 0.75, 0.1629], ["Ge", 0.7472, 0.5, 0.1629], ["Si", 0.1223, 0.125, 0.1222], ["Ge", 0.3778, 0.375, 0.1222], ["Si", 0.1223, 0.625, 0.1222], ["Ge", 0.3778, 0.875, 0.1222], ["Si", 0.6223, 0.125, 0.1222], ["Ge", 0.8778, 0.375, 0.1222], ["Si", 0.6223, 0.625, 0.1222], ["Ge", 0.8778, 0.875, 0.1222], ["Si", 0.0151, 0.9932, 0.0829], ["Ge", 0.2434, 0.247, 0.0781], ["Si", 0.0008, 0.4993, 0.0802], ["Ge", 0.2472, 0.7446, 0.0811], ["Si", 0.499, 0.0084, 0.0827], ["Ge", 0.7471, 0.2523, 0.0797], ["Si", 0.5015, 0.5048, 0.0821], ["Ge", 0.7492, 0.7468, 0.0835], ["Si", 0.108, 0.3681, 0.0368], ["Ge", 0.3924, 0.1333, 0.0367], ["Si", 0.131, 0.8697, 0.0388], ["Ge", 0.3773, 0.6248, 0.0399], ["Si", 0.6268, 0.3966, 0.0399], ["Ge", 0.8923, 0.1201, 0.046], ["Si", 0.6181, 0.8765, 0.0476], ["Ge", 0.8928, 0.6459, 0.0412], ["Si", 0.9852, 0.2337, 0.9958], ["Ge", 0.3044, 0.962, 0.9991], ["Si", 0.9954, 0.8262, 0.987], ["Ge", 0.2586, 0.4803, 0.0004], ["Si", 0.487, 0.2976, 0.9999], ["Ge", 0.7719, 0.9752, 0.0116], ["Si", 0.5098, 0.756, 0.0047], ["Ge", 0.7308, 0.5609, 0.9998], ["O", 0.8614, 0.5959, 0.7344], ["O", 0.9368, 0.2187, 0.8427], ["Nb", 0.7619, 0.7425, 0.7331], ["Si", 0.0448, 0.5608, 0.8595], ["Nb", 0.55, 0.1388, 0.8578], ["O", 0.4579, 0.9123, 0.7574], ["O", 0.1967, 0.4903, 0.4907], ["O", 0.8601, 0.3133, 0.5079], ["O", 0.3585, 0.1404, 0.7621], ["O", 0.1983, 0.7904, 0.6891], ["O", 0.5854, 0.5169, 0.7751], ["O", 0.998, 0.6225, 0.4696], ["O", 0.0489, 0.4158, 0.4357], ["O", 0.4116, 0.9078, 0.4239], ["O", 0.8409, 0.7582, 0.6712], ["O", 0.9295, 0.4942, 0.8786], ["O", 0.5631, 0.252, 0.7553], ["O", 0.4577, 0.6762, 0.9161], ["O", 0.2, 0.9649, 0.7422], ["O", 0.5449, 0.0626, 0.6991], ["O", 0.0431, 0.7402, 0.7453], ["O", 0.0841, 0.1639, 0.9682], ["O", 0.0322, 0.6526, 0.6675], ["O", 0.6933, 0.2541, 0.4597], ["O", 0.1535, 0.4688, 0.848], ["Si", 0.239, 0.8188, 0.5074], ["Nb", 0.2301, 0.9213, 0.648], ["O", 0.1988, 0.7003, 0.5331], ["O", 0.4992, 0.0375, 0.8154], ["O", 0.0212, 0.4545, 0.5434], ["Nb", 0.4808, 0.3921, 0.7668], ["O", 0.9908, 0.9492, 0.4461], ["O", 0.2906, 0.814, 0.7922], ["O", 0.0425, 0.283, 0.6459], ["O", 0.7704, 0.3163, 0.9019], ["O", 0.1887, 0.2484, 0.8843], ["O", 0.1833, 0.0313, 0.8217], ["O", 0.8542, 0.8421, 0.9974], ["Nb", 0.6469, 0.6154, 0.8231], ["O", 0.333, 0.6689, 0.6082], ["O", 0.6323, 0.6393, 0.4106], ["Si", 0.6625, 0.614, 0.5549], ["Nb", 0.7208, 0.2014, 0.9414], ["O", 0.6819, 0.4827, 0.5337], ["Nb", 0.8612, 0.0682, 0.7466], ["O", 0.0255, 0.939, 0.9588], ["O", 0.8641, 0.8905, 0.7299], ["O", 0.4277, 0.8546, 0.9776], ["Nb", 0.3141, 0.835, 0.7367], ["O", 0.79, 0.5257, 0.9521], ["Nb", 0.8229, 0.3117, 0.8142], ["O", 0.7338, 0.7189, 0.7876], ["O", 0.0964, 0.648, 0.8933], ["Nb", 0.3682, 0.8203, 0.9108], ["O", 0.5212, 0.6543, 0.5534], ["Si", 0.1346, 0.6589, 0.9385], ["O", 0.9931, 0.2334, 0.5664], ["Nb", 0.7384, 0.7922, 0.6279], ["O", 0.6256, 0.7403, 0.7085], ["Si", 0.4756, 0.546, 0.8932], ["O", 0.6517, 0.1042, 0.901], ["Nb", 0.282, 0.3603, 0.856], ["O", 0.7065, 0.6383, 0.6002], ["O", 0.1461, 0.8065, 0.6171], ["O", 0.0491, 0.957, 0.6744], ["Si", 0.9777, 0.231, 0.5194], ["O", 0.3546, 0.4626, 0.8938], ["O", 0.3749, 0.3771, 0.9836], ["O", 0.7422, 0.0522, 0.9672], ["O", 0.2287, 0.7701, 0.9407], ["O", 0.8966, 0.8737, 0.5103], ["Nb", 0.4166, 0.8767, 0.8235], ["O", 0.3668, 0.43, 0.7283], ["Si", 0.1128, 0.0428, 0.9423], ["Nb", 0.999, 0.569, 0.7669], ["O", 0.9365, 0.4252, 0.7887], ["O", 0.7369, 0.7129, 0.5287], ["O", 0.266, 0.3146, 0.4423], ["Si", 0.2735, 0.5408, 0.7207], ["O", 0.8628, 0.2654, 0.9715], ["O", 0.6902, 0.9389, 0.6504], ["Nb", 0.5379, 0.0746, 0.7512], ["O", 0.5768, 0.4638, 0.4585], ["O", 0.6645, 0.227, 0.8315], ["O", 0.2556, 0.0062, 0.9497], ["O", 0.3609, 0.8535, 0.5314], ["Nb", 0.0955, 0.148, 0.8495], ["O", 0.2549, 0.5435, 0.6742], ["Nb", 0.0682, 0.1489, 0.6761], ["O", 0.8215, 0.4844, 0.4497], ["O", 0.1339, 0.9219, 0.5086], ["O", 0.5397, 0.776, 0.8229], ["O", 0.7335, 0.4556, 0.8326], ["O", 0.3097, 0.7811, 0.8636], ["O", 0.1763, 0.2516, 0.81], ["O", 0.8588, 0.4261, 0.6088], ["O", 0.5581, 0.8216, 0.61], ["O", 0.147, 0.5159, 0.7445], ["Nb", 0.517, 0.9756, 0.6461], ["O", 0.8115, 0.2313, 0.7681], ["Nb", 0.1993, 0.1169, 0.7687], ["O", 0.2531, 0.7736, 0.4625], ["O", 0.9634, 0.6834, 0.5497], ["O", 0.7232, 0.6431, 0.8714], ["Nb", 0.765, 0.4898, 0.8992], ["O", 0.9947, 0.0728, 0.7766], ["O", 0.3837, 0.3804, 0.8102], ["O", 0.0129, 0.6329, 0.819], ["Nb", 0.0768, 0.5887, 0.5191], ["O", 0.9046, 0.1292, 0.6978], ["O", 0.1279, 0.123, 0.4179], ["Si", 0.8587, 0.7793, 0.5434], ["O", 0.9593, 0.0931, 0.5064], ["O", 0.0182, 0.6996, 0.9645], ["O", 0.4973, 0.5709, 0.8471], ["Nb", 0.0102, 0.7984, 0.6959], ["Nb", 0.727, 0.3993, 0.4858], ["O", 0.5982, 0.0784, 0.4221], ["O", 0.2029, 0.0906, 0.6459], ["O", 0.0774, 0.0528, 0.8967], ["Nb", 0.1733, 0.6379, 0.636], ["Si", 0.1569, 0.3718, 0.4675], ["O", 0.1376, 0.2031, 0.7218], ["O", 0.0972, 0.2722, 0.4957], ["O", 0.6116, 0.6674, 0.9856], ["O", 0.3603, 0.9183, 0.6106], ["O", 0.5775, 0.2546, 0.9644], ["O", 0.4256, 0.2367, 0.8692], ["O", 0.6957, 0.028, 0.7641], ["O", 0.5906, 0.4776, 0.9106], ["O", 0.3744, 0.9165, 0.6834], ["Nb", 0.4206, 0.771, 0.5778], ["O", 0.1922, 0.5372, 0.9565], ["O", 0.3383, 0.6633, 0.7352], ["O", 0.1191, 0.515, 0.6061], ["Si", 0.9998, 0.9609, 0.4937], ["Nb", 1.0, 0.3793, 0.5977], ["O", 0.8324, 0.8464, 0.5861], ["O", 0.5136, 0.1056, 0.6202], ["O", 0.4466, 0.9484, 0.8823]]}, "structure_after_r2scan": {"lattice_angstrom": [[11.106, 0.0, 0.0], [0.0, 11.106, 0.0], [0.0, 0.0, 34.08]], "sites_fractional": [["Si", 0.0212, 0.0199, 0.4071], ["Ge", 0.2061, 0.2509, 0.401], ["Si", 0.9437, 0.5382, 0.4421], ["Ge", 0.2888, 0.799, 0.4117], ["Si", 0.4952, 0.9954, 0.3974], ["Ge", 0.6895, 0.2053, 0.4066], ["Si", 0.5475, 0.5196, 0.4104], ["Ge", 0.7365, 0.7582, 0.4121], ["Si", 0.0952, 0.3949, 0.3599], ["Ge", 0.3665, 0.1363, 0.3652], ["Si", 0.1285, 0.879, 0.3687], ["Ge", 0.3816, 0.6235, 0.3756], ["Si", 0.615, 0.3682, 0.366], ["Ge", 0.8686, 0.1212, 0.3705], ["Si", 0.6219, 0.8696, 0.3608], ["Ge", 0.9373, 0.5669, 0.3703], ["Si", 0.9922, 0.2451, 0.3252], ["Ge", 0.2456, 0.0016, 0.325], ["Si", 0.0076, 0.7431, 0.3301], ["Ge", 0.2509, 0.5052, 0.3275], ["Si", 0.4971, 0.2507, 0.3243], ["Ge", 0.7474, 0.0009, 0.3249], ["Si", 0.4963, 0.7413, 0.3261], ["Ge", 0.7558, 0.4957, 0.3296], ["Si", 0.1223, 0.125, 0.2852], ["Ge", 0.3778, 0.375, 0.2852], ["Si", 0.1223, 0.625, 0.2852], ["Ge", 0.3778, 0.875, 0.2852], ["Si", 0.6223, 0.125, 0.2852], ["Ge", 0.8778, 0.375, 0.2852], ["Si", 0.6223, 0.625, 0.2852], ["Ge", 0.8778, 0.875, 0.2852], ["Si", 0.0027, 0.0, 0.2444], ["Ge", 0.2472, 0.25, 0.2444], ["Si", 0.0027, 0.5, 0.2444], ["Ge", 0.2472, 0.75, 0.2444], ["Si", 0.5027, 0.0, 0.2444], ["Ge", 0.7472, 0.25, 0.2444], ["Si", 0.5027, 0.5, 0.2444], ["Ge", 0.7472, 0.75, 0.2444], ["Si", 0.1223, 0.375, 0.2037], ["Ge", 0.3778, 0.125, 0.2037], ["Si", 0.1223, 0.875, 0.2037], ["Ge", 0.3778, 0.625, 0.2037], ["Si", 0.6223, 0.375, 0.2037], ["Ge", 0.8778, 0.125, 0.2037], ["Si", 0.6223, 0.875, 0.2037], ["Ge", 0.8778, 0.625, 0.2037], ["Si", 0.0027, 0.25, 0.1629], ["Ge", 0.2472, 0.0, 0.1629], ["Si", 0.0027, 0.75, 0.1629], ["Ge", 0.2472, 0.5, 0.1629], ["Si", 0.5027, 0.25, 0.1629], ["Ge", 0.7472, 0.0, 0.1629], ["Si", 0.5027, 0.75, 0.1629], ["Ge", 0.7472, 0.5, 0.1629], ["Si", 0.1223, 0.125, 0.1222], ["Ge", 0.3778, 0.375, 0.1222], ["Si", 0.1223, 0.625, 0.1222], ["Ge", 0.3778, 0.875, 0.1222], ["Si", 0.6223, 0.125, 0.1222], ["Ge", 0.8778, 0.375, 0.1222], ["Si", 0.6223, 0.625, 0.1222], ["Ge", 0.8778, 0.875, 0.1222], ["Si", 0.0124, 0.9956, 0.0824], ["Ge", 0.243, 0.2469, 0.0773], ["Si", 0.9975, 0.5, 0.0797], ["Ge", 0.2449, 0.7466, 0.0806], ["Si", 0.4982, 0.0094, 0.0824], ["Ge", 0.7459, 0.2549, 0.0797], ["Si", 0.5, 0.5062, 0.0817], ["Ge", 0.7498, 0.7462, 0.0836], ["Si", 0.1055, 0.3681, 0.0358], ["Ge", 0.3945, 0.1363, 0.035], ["Si", 0.1248, 0.8695, 0.0376], ["Ge", 0.3754, 0.627, 0.0388], ["Si", 0.6274, 0.4002, 0.039], ["Ge", 0.8885, 0.1219, 0.0445], ["Si", 0.617, 0.8751, 0.0481], ["Ge", 0.9002, 0.655, 0.0404], ["Si", 0.9875, 0.2301, 0.9941], ["Ge", 0.304, 0.9635, 0.9986], ["Si", 0.9904, 0.8271, 0.9857], ["Ge", 0.2559, 0.4816, 0.9999], ["Si", 0.4872, 0.3032, 0.9989], ["Ge", 0.767, 0.9745, 0.0117], ["Si", 0.51, 0.7582, 0.0041], ["Ge", 0.7324, 0.5694, 0.001], ["O", 0.8458, 0.5886, 0.7304], ["O", 0.9219, 0.2107, 0.8395], ["Nb", 0.7425, 0.7233, 0.7228], ["Si", 0.043, 0.5591, 0.8573], ["Nb", 0.5393, 0.1259, 0.8595], ["O", 0.4398, 0.9108, 0.7538], ["O", 0.1788, 0.4801, 0.5007], ["O", 0.8294, 0.3063, 0.5079], ["O", 0.3336, 0.1416, 0.7577], ["O", 0.1832, 0.786, 0.6844], ["O", 0.5399, 0.5129, 0.77], ["O", 0.9977, 0.6325, 0.4746], ["O", 0.0282, 0.4186, 0.4445], ["O", 0.4059, 0.9082, 0.4227], ["O", 0.8348, 0.7539, 0.6665], ["O", 0.9225, 0.4969, 0.8748], ["O", 0.5466, 0.2507, 0.7533], ["O", 0.4546, 0.7034, 0.9091], ["O", 0.1838, 0.9516, 0.7408], ["O", 0.5144, 0.0688, 0.6949], ["O", 0.0268, 0.7328, 0.7407], ["O", 0.0937, 0.1595, 0.9691], ["O", 0.023, 0.6475, 0.6607], ["O", 0.6789, 0.2657, 0.4547], ["O", 0.1556, 0.4666, 0.8489], ["Si", 0.2212, 0.8228, 0.5056], ["Nb", 0.2071, 0.9215, 0.644], ["O", 0.2005, 0.705, 0.5342], ["O", 0.4815, 0.044, 0.8119], ["O", 0.9692, 0.4634, 0.5409], ["Nb", 0.4492, 0.3816, 0.7626], ["O", 0.9687, 0.9575, 0.4468], ["O", 0.2862, 0.7971, 0.7887], ["O", 0.0271, 0.2986, 0.6434], ["O", 0.7541, 0.3312, 0.9001], ["O", 0.1986, 0.2486, 0.8761], ["O", 0.1595, 0.0298, 0.8177], ["O", 0.8465, 0.8515, 0.9899], ["Nb", 0.6315, 0.6024, 0.8166], ["O", 0.3224, 0.6787, 0.6079], ["O", 0.6406, 0.6306, 0.4041], ["Si", 0.6332, 0.6091, 0.5534], ["Nb", 0.718, 0.203, 0.9407], ["O", 0.6438, 0.4753, 0.5342], ["Nb", 0.839, 0.0549, 0.7375], ["O", 0.0291, 0.937, 0.956], ["O", 0.8363, 0.8761, 0.726], ["O", 0.4278, 0.8573, 0.9765], ["Nb", 0.295, 0.828, 0.733], ["O", 0.7961, 0.534, 0.9522], ["Nb", 0.8001, 0.2939, 0.8096], ["O", 0.6866, 0.7091, 0.7751], ["O", 0.0939, 0.647, 0.891], ["Nb", 0.361, 0.8462, 0.9109], ["O", 0.498, 0.6663, 0.5466], ["Si", 0.1328, 0.6594, 0.9365], ["O", 0.9536, 0.2406, 0.569], ["Nb", 0.701, 0.7759, 0.6298], ["O", 0.6246, 0.7036, 0.6872], ["Si", 0.4747, 0.5666, 0.8928], ["O", 0.6616, 0.1082, 0.8984], ["Nb", 0.2947, 0.375, 0.8599], ["O", 0.6618, 0.6306, 0.6002], ["O", 0.128, 0.8075, 0.6133], ["O", 0.0326, 0.9527, 0.6739], ["Si", 0.9458, 0.2279, 0.5216], ["O", 0.3579, 0.4775, 0.899], ["O", 0.3728, 0.3791, 0.9824], ["O", 0.7213, 0.063, 0.9703], ["O", 0.2322, 0.7662, 0.9378], ["O", 0.8675, 0.8718, 0.5112], ["Nb", 0.4052, 0.8802, 0.8186], ["O", 0.3412, 0.4166, 0.7223], ["Si", 0.1143, 0.0424, 0.9406], ["Nb", 0.9864, 0.5564, 0.7638], ["O", 0.9262, 0.4172, 0.7837], ["O", 0.7294, 0.6927, 0.5296], ["O", 0.2423, 0.3146, 0.4476], ["Si", 0.2535, 0.5318, 0.7138], ["O", 0.8727, 0.2584, 0.965], ["O", 0.6572, 0.9256, 0.6522], ["Nb", 0.515, 0.0752, 0.747], ["O", 0.5626, 0.4745, 0.4553], ["O", 0.6606, 0.2078, 0.8288], ["O", 0.2592, 0.0014, 0.9457], ["O", 0.3429, 0.873, 0.5273], ["Nb", 0.0852, 0.1518, 0.8459], ["O", 0.2338, 0.5318, 0.6671], ["Nb", 0.0405, 0.1533, 0.6683], ["O", 0.8082, 0.502, 0.4571], ["O", 0.1067, 0.9146, 0.5084], ["O", 0.5251, 0.7797, 0.8232], ["O", 0.7147, 0.4475, 0.8176], ["O", 0.2931, 0.8248, 0.8631], ["O", 0.1316, 0.2431, 0.799], ["O", 0.8401, 0.4454, 0.6121], ["O", 0.5348, 0.8322, 0.6026], ["O", 0.1285, 0.5064, 0.738], ["Nb", 0.4915, 0.9786, 0.641], ["O", 0.8016, 0.2207, 0.7626], ["Nb", 0.1727, 0.1146, 0.7635], ["O", 0.2392, 0.7782, 0.4609], ["O", 0.9603, 0.7016, 0.5531], ["O", 0.7194, 0.6333, 0.8614], ["Nb", 0.7638, 0.4978, 0.9007], ["O", 0.9752, 0.0549, 0.7649], ["O", 0.3582, 0.3693, 0.8086], ["O", 0.0147, 0.6231, 0.8149], ["Nb", 0.065, 0.5908, 0.5252], ["O", 0.8773, 0.1234, 0.689], ["O", 0.1142, 0.1272, 0.4183], ["Si", 0.8393, 0.776, 0.5453], ["O", 0.9345, 0.0877, 0.5108], ["O", 0.0166, 0.7039, 0.9613], ["O", 0.4866, 0.5639, 0.8452], ["Nb", 0.9963, 0.7911, 0.6917], ["Nb", 0.7031, 0.4032, 0.4853], ["O", 0.5948, 0.079, 0.4196], ["O", 0.1646, 0.0878, 0.636], ["O", 0.0772, 0.066, 0.8957], ["Nb", 0.1627, 0.635, 0.6292], ["Si", 0.1347, 0.3682, 0.4744], ["O", 0.1195, 0.1897, 0.7138], ["O", 0.0717, 0.2669, 0.5011], ["O", 0.6116, 0.6714, 0.9838], ["O", 0.3379, 0.9267, 0.6064], ["O", 0.5745, 0.2646, 0.9614], ["O", 0.4377, 0.2469, 0.8709], ["O", 0.6732, 0.0269, 0.7569], ["O", 0.5915, 0.5075, 0.912], ["O", 0.3503, 0.9201, 0.6793], ["Nb", 0.397, 0.7796, 0.5719], ["O", 0.1871, 0.5376, 0.9556], ["O", 0.3186, 0.6541, 0.7283], ["O", 0.1102, 0.5243, 0.5927], ["Si", 0.973, 0.958, 0.4947], ["Nb", 0.9736, 0.3929, 0.5951], ["O", 0.7957, 0.8333, 0.5877], ["O", 0.5026, 0.1096, 0.6159], ["O", 0.4562, 0.9708, 0.882]]}, "definitions": "The barrier for holes is the channel's valence edge less the insulator's, and that for electrons is the insulator's conduction edge less the channel's. By our own rule, the glass's valence edge passes over one filled level for every 20 anions, which in oxides usually puts it 0.2 to 0.7 eV under the highest, and with nitrogen can put it further. Its conduction edge passes over up to as many empty levels that are spread over fewer than ten atoms.", "run_times": ["r²SCAN and HSE06 on the channel's crystal in our DFT code (8 atoms): 40 s on 16 vCPUs (AMD EPYC).", "melt, quench and vibrations of the glass with PET-MAD, 6 runs (104 atoms): 1,826 to 2,383 s each on 4 vCPUs (AMD EPYC, Intel Xeon).", "r²SCAN relaxation of the glass in our DFT code, 6 runs (104 atoms): 190 to 416 s each on 16 vCPUs (AMD EPYC).", "levels of the glass in our DFT code, once with HSE06 and twice with dielectric-dependent PBE0, 6 runs (104 atoms): 345 to 528 s each on 16 vCPUs (AMD EPYC).", "melt and quench of the insulator on the channel with PET-MAD, 10 runs (228 atoms): 919 to 1,543 s each on 16 vCPUs (AMD EPYC).", "r²SCAN relaxation of the stack in our DFT code, 10 runs (228 atoms): 334 to 1,679 s each on 16 vCPUs (AMD EPYC, Intel Xeon)."]}